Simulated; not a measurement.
{"property": "XPS core-level shifts at a defect", "host": "zinc-blende GaSb", "formula": "GaSb", "space_group": "F-43m", "defect": "Ga on a site of Sb", "symbol": "Ga_Sb(-2)", "charge": -2, "series": ["Core-level shifts of the host's atoms around native defects in zinc-blende GaSb"], "method": "Every value is calculated by DFT, and not measured, in the plane-wave PAW program VASP 6.6.1. The cell has 216 sites, on a lattice from r²SCAN in our DFT code, with one mean-value k-point, a cutoff of 410 eV, a finer grid for the density than usual and the PAW files Ga_GW and Sb_d_GW. The Ga that gets a hole has Ga_d_GW instead, whose d shell is in the valence, both with the hole and without, but not in the relaxation or the table of atoms. The start is the lowest state of this charge in an earlier search of many sites, shapes and spins, in r²SCAN and HSE06. Its relaxation is in the meta-GGA r²SCAN, as a closed shell. That state's bonds, charges and core levels are used to choose at most three atoms, within 5.5 Å of the defect. On that structure, r²SCAN, the screened hybrid HSE06 and the GGA PBEsol give each one's binding energy as the difference of two total energies (ΔSCF), without and with a whole core hole. Its electron leaves the cell, the valence electrons relax, and the atoms and the other core electrons are held. The hole has no spin, and there is no spin–orbit coupling. Such an energy holds a constant of the PAW file, so only its shift is given, from a reference in the same supercell. Our own code aligns each cell with the perfect one by its far atoms' core levels, and takes out the potential of a charged defect's images, as Kumagai and Oba's point charges (Phys. Rev. B 89, 195205) in the crystal's calculated static permittivity. Bader charges are from critic2, with the smooth valence density summed in the whole density's basins, so they can differ from all-electron ones. The warm-ups start from neutral atoms' density, which in a charged cell draws a harmless warning from VASP's mixer (BRMIX).", "definitions": "A positive shift is to a higher binding energy. It's that between two peaks of one sample, with one Fermi level, in the limit of few defects. A defect that moves the Fermi level also moves all the peaks together, which isn't counted. A charged defect's own potential is counted, with no screening by free carriers or by a nearby defect of the other sign. The initial-state part is from the Kohn–Sham core level in the ground state, and the screening part is the rest, which is negative where the electrons screen the hole better than at the reference. The final state is the one that an SCF with a closed shell reached, and there are no satellites, widths or intensities. Few atoms lie beside a dilute defect, so a shift doesn't show that its peak could be seen. A small v is a vacancy.", "lab_check": "This method missed its lab check, whose mark was a mean miss of 25%. On 36 shifts of a host's atom with one or two known bonds changed, r²SCAN's mean miss was 0.63 eV, or 56% of the measured shifts' mean size (59% in HSE06 and 52% in PBEsol). Of the 34 that were measured at 0.3 eV or more, it gave 33 the right sign and 1 almost no shift, but it gave the smaller shift of Si–H in silicon the wrong sign. All are lines of O, C, Si, Ge or As, so no metal's line was checked, and none was measured at a lone defect in a bulk crystal. They are of the same bond at a surface, at an interface or in a film, where its strain, screening and charge differ. Our shift was too large in 13 of the 14 where our defect was charged (mostly O–H), and too small in 15 of the 22 where it was neutral. On 6 shifts between two forms of a guest, mostly in heavily doped or implanted samples, r²SCAN's mean miss was 2.55 eV (89%), with every sign right. Most of that miss is from two shifts in SiO₂ between forms of opposite charge, which it made about 2.5 times too large.", "known_error": "In our tests in r²SCAN, a cell about twice as large moved 35 shifts at 16 charged defects by a mean 0.02 eV (1.5% of their mean size) and at most 0.08, and 12 shifts at 6 neutral ones by a mean 0.04 eV (6%) and at most 0.15, at a deep defect in silicon. A cutoff of 600 eV with harder PAW files for the light elements moved 20 shifts by a mean 0.01 eV (0.7%). Like atoms' core levels in the perfect cells differ by up to 0.04 eV, and mostly by under 0.01, so a shift of under 0.1 eV means little. Searching 61 defects again, with three times the random moves, found a lower state at 7 of their 183 stable charges (4%).", "notes": ["With one k-point, atoms that should be alike beside a deep defect in silicon can differ in their places and shifts, and the most shifted of them is the one given. This host's narrow gap probably gives it the same error."], "lines": [{"line": "Ga 2p", "atom": "Ga1", "which": "part of the defect itself, on no site of Ga's own or sharing one", "neighbours_in_r²SCAN": "4 Ga at 2.42 to 2.43 Å", "Bader_charge_in_r²SCAN_e": 0.02, "against": "the line of Ga in the perfect crystal", "shift_eV": {"r²SCAN": -1.68, "HSE06": -1.74, "PBEsol": -1.48}, "agreement_between_methods": "The three methods agree on the sign. They span 0.26 eV, or 16% of their mean size.", "parts_in_r²SCAN_eV": {"initial_state": -1.46, "screening": -0.22}, "alignment_and_images_included_in_r²SCAN_eV": -0.29, "reference_sites_in_r²SCAN": [{"neighbours": "4 Sb at 2.65 Å", "Bader_charge_e": 0.31}]}, {"line": "Sb 3d", "atom": "Sb12", "which": "of the Sb at and around the defect, the one with the largest initial-state shift, which is on or near a site of its own, 4.3 Å from the nearest part of the defect", "neighbours_in_r²SCAN": "4 Ga at 2.64 to 2.69 Å", "Bader_charge_in_r²SCAN_e": -0.33, "against": "the line of Sb in the perfect crystal", "shift_eV": {"r²SCAN": -0.45, "HSE06": -0.46, "PBEsol": -0.42}, "agreement_between_methods": "The three methods agree on the sign. They span 0.04 eV, or 9% of their mean size.", "parts_in_r²SCAN_eV": {"initial_state": -0.44, "screening": -0.01}, "alignment_and_images_included_in_r²SCAN_eV": -0.28, "reference_sites_in_r²SCAN": [{"neighbours": "4 Ga at 2.65 to 2.66 Å", "Bader_charge_e": -0.31}]}], "structure_in_r²SCAN": {"shape": "One Ga lies on a 4-fold site of Sb, with 4 Ga at 2.42 to 2.43 Å.", "largest_force_eV_per_Å": 0.04, "triplet_above_the_closed_shell_at_this_structure_and_k_point_eV": 0.79, "primitive_cell_Å": ["3.0663 -3.0663 0.0000", "-3.0662 0.0000 -3.0659", "3.0663 3.0663 0.0000"], "supercell_matrix": [[3, 6, 3], [3, 0, 3], [3, 0, -3]], "nearest_image_Å": 18.4}, "run_times": ["r²SCAN relaxation in VASP, with core levels and a triplet's single point (216 atoms): 5,591 s on 16 vCPUs (Intel Xeon).", "r²SCAN relaxation of the perfect cell in VASP, with core levels (216 atoms): 5,455 s on 16 vCPUs (Intel Xeon).", "r²SCAN single point in VASP, and its Bader charges in critic2, 2 runs (216 atoms): 3,667 to 4,642 s each on 16 vCPUs (AMD EPYC, Intel Xeon).", "r²SCAN single points without a core hole and with each, in VASP, from a semilocal warm-up, 4 runs (216 atoms): 3,869 to 16,566 s each on 16 vCPUs (AMD EPYC, Intel Xeon).", "HSE06 single point without a core hole, in VASP, from a semilocal warm-up, 4 runs (216 atoms): 12,891 to 24,095 s each on 16 vCPUs (AMD EPYC, Intel Xeon).", "HSE06 single point with a core hole, in VASP, from a semilocal warm-up, 4 runs (216 atoms): 15,067 to 19,507 s each on 16 vCPUs (AMD EPYC, Intel Xeon).", "PBEsol single points without a core hole and with each, in VASP, from a semilocal warm-up, 4 runs (216 atoms): 2,411 to 4,634 s each on 16 vCPUs (AMD EPYC, Intel Xeon).", "PBEsol single point without a core hole, in VASP, from a semilocal warm-up (216 atoms): 2,911 s on 16 vCPUs (AMD EPYC)."]}